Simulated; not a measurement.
{"formula": "SbSI", "space_group": "Pnma", "property": "relaxed structure and ground state", "method": {"name": "HSEsol", "program": "dft", "in_general": "The crystal is relaxed with density functional theory in a plane-wave PAW code, using HSEsol, a hybrid of PBEsol with a quarter of exact exchange at short range, with spin. DFT starts from a learned potential's guess (PET-MAD or PET-OMat) where that lies near the starting structure, and from the starting structure too where the guess goes far. A few collinear magnetic orders are tried wherever a moment survives, and the relaxation keeps the starting symmetry unless such an order lowers it. All this is at 0 K, for perfectly ordered crystals, without zero-point energy, spin–orbit coupling, a Hubbard U or long-range dispersion forces. Here r²SCAN relaxes each crystal first and searches its magnetic orders. HSEsol then relaxes it again on a coarser k-mesh, and its energy is corrected to the usual mesh by the change that r²SCAN shows between the two. In HSE06, where we tested it, that leaves an error of about 2 meV per atom in an insulator, and up to 20 in a metal. Where both functionals give a crystal no moments and a gap of over 0.15 eV, and r²SCAN shows that the coarser mesh displaces its structure, that is corrected in the same way.", "caveats": ["Spin–orbit coupling, which is left out, may narrow this gap. In our tests on 207 iodides, pooled over methods from PBE and r²SCAN to hybrids and G₀W₀, it took 0.2 eV off the gap in the median, and up to 0.5.", "HSEsol keeps HSE06's screening length, which HSE06's authors chose partly by its agreement with 13 solids' measured band gaps, and this crystal may have been among them."]}, "values": {"volume_Å3_per_atom": 29.42, "density_g_per_cm3": 5.28, "formation_energy_eV_per_atom": -0.35, "band_gap_eV": 2.21, "least_direct_gap_eV": 2.34, "magnetic_order": "none"}, "structure": {"cell": {"a": 8.544, "b": 4.036, "c": 10.239}, "sites": [["Sb", "4c", 0.1153, 0.25, 0.1247], ["S", "4c", 0.345, 0.25, 0.4578], ["I", "4c", 0.0175, 0.25, 0.6767]], "relaxed_in": "HSEsol", "starting_structure": "a measured one from the Crystallography Open Database", "before_relaxation": {"space_group": "Pnma", "cell": {"a": 8.52, "b": 4.1, "c": 10.13}, "sites": [["Sb", "4c", 0.1189, 0.25, 0.1243], ["S", "4c", 0.3404, 0.25, 0.4502], ["I", "4c", 0.008, 0.25, 0.6724]]}}, "measured": ["Measured at an unlisted temperature: a = 8.520 Å, b = 4.100 Å and c = 10.130 Å (Kikuchi et al., Journal of the Physical Society of Japan 23, 337, 1967; COD 1537520). The relaxed volume is 0.2% smaller. In the measured cell, the relaxed fractional coordinates put every atom within 0.10 Å of its measured place."], "notes_on_the_results": {"notes": ["Relaxed SbSI: space group Pnma, 12 atoms in the primitive cell, 29.42 Å³ per atom, 5.28 g/cm³", "Neighbours: Sb has 3 S (1 at 2.46 and 2 at 2.67 Å) and 2 I at 3.08 Å. S has 3 Sb (1 at 2.46 and 2 at 2.67 Å). I has 2 Sb at 3.08 Å (82° apart). The shortest Sb–Sb distance is 3.80 Å.", "The strongest bonds, judged by their lengths, form chains, and the shortest contact between those is S–I at 3.59 Å.", "Formation energy: −0.350 eV per atom, from rhombohedral Sb (space group R-3m), orthorhombic S₈ (space group Fddd) and solid I₂ (space group Cmce).", "Magnetism: no moments.", "r²SCAN had relaxed the crystal to 31.87 Å³ per atom.", "Band gap (HSEsol): 2.21 eV, indirect, from a point near k = (0.46, 0.13, 0.02) to a point near k = (0.33, 0, 0.44). The least direct gap is 2.34 eV, at a point near k = (0.22, 0, 0.33). Spin–orbit coupling, which is left out, may narrow this gap. In our tests on 207 iodides, pooled over methods from PBE and r²SCAN to hybrids and G₀W₀, it took 0.2 eV off the gap in the median, and up to 0.5. On this structure r²SCAN's gap is 1.92 eV, and its least direct gap is 2.01 eV. Here k is in the reciprocal axes of the conventional cell."]}, "run_times": {"this_calculation": ["r²SCAN single point, 3 runs (12 atoms): from 11 s (20 k-points) to 40 s (36 k-points, spin-polarised) on 4 vCPUs, summing to 78 s.", "r²SCAN relaxation (12 atoms, 36 k-points, 8 steps): 3.0 min on 4 vCPUs (Intel Xeon).", "r²SCAN relaxation (12 atoms, 108 k-points, 2 steps): 15 s on 16 vCPUs (Intel Xeon).", "HSEsol relaxation (12 atoms, 20 k-points, 9 steps): 13 min on 16 vCPUs (AMD EPYC).", "r²SCAN single point with band energies, 2 runs (12 atoms, 36 k-points): 10 s (bands at 68 k-points) and 14 s (bands at 61 k-points) on 16 vCPUs (AMD EPYC).", "r²SCAN single point with band energies, 4 runs (12 atoms, 36 k-points): from 14 s (bands at 10 k-points) to 32 s (bands at 37 k-points) on 4 vCPUs (AMD EPYC), summing to 83 s.", "HSEsol single point with band energies (12 atoms, 32 k-points, bands at 6 k-points): 95 s on 16 vCPUs (AMD EPYC).", "Together these used 4.4 vCPU-hours."]}}